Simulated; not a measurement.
{"step": "SiH3I* → SiH3* + I*", "face": "HfSi(210)", "about": "Part of a network of reactions for the thermal atomic layer deposition of HfSi on itself. The slab was cut from the crystal at rev-vdW-DF2's lattice (a = 6.878, b = 3.778, c = 5.234 Å), and is 6.0 Å thick, with its lowest 42% of atoms held and Si outermost. In rev-vdW-DF2 it had the lowest surface energy of 39 endings of 9 low-index faces that aren't polar, each in its smallest cell, at chemical potentials midway between those of the film's equilibria with its two neighbouring solids. In rev-vdW-DF2's tests of this slab with Cl, CO and an adatom, a finer k-mesh than the energies' moved an energy of adsorption by up to 0.004 eV (0.2%), a wider cell (where the site was the same) by 0.009 eV (0.5%), and more held layers by 0.07 eV (4.1%), where the percentages are of those energies' mean size.", "method": "Plane-wave PAW DFT in our DFT code. rev-vdW-DF2 made the structures and vibrations, from starts that learned potentials proposed, and r²SCAN+rVV10, optB88-vdW and RPBE are single points on those structures. optB88-vdW is close kin to rev-vdW-DF2, so their agreement shows little, and RPBE has no dispersion, so it binds large fragments too weakly. A star marks what is adsorbed. Each fragment is alone in its cell on a clean face, where a film that grows is crowded and rough. Energies are electronic, with no zero-point energy unless they say so. The slab is Hf24Si24, with its lowest 20 atoms held, in a cell of 1.07 nm² by 22.5 Å, with a dipole correction. Its k-mesh is 2×2 shifted for structures and 3×3 for energies, which are extrapolated from a Gaussian smearing of 0.2 eV. Each energy had a search for lower electronic states. rev-vdW-DF2's also tested for a magnet, and the other methods have spin only where it found one. Wavenumbers are with the slab held still, so by the reduced mass the stretch of a bond to one of its atoms is too low, by up to about half where that atom is much the lighter. Reactants and products are each at their lowest found, and apart, from runs that aren't among those timed here. For a metal complex that any cycle doses, a whole silane, H2, O2, O3 and N2O, that is only among the forms in which it lands from the gas. Free molecules and solids were relaxed in rev-vdW-DF2 too, in cells and meshes of their own, and each method has one cutoff for them and the slab. Atoms count as bonded within 1.22 times the sum of their covalent radii plus 0.1 Å, and hollows of different stacking aren't told apart.", "search": "The learned potential PET-MAD began 18 scans and 40 guesses with the bonds half made, and refined the lowest, which it also tried at 24 other places. Another learned potential climbed from 32 copies of the lowest tops. A second search began from a low pose of SiH3I* that DFT had relaxed, and DFT also tried pulling that apart. DFT tried 4 of the lowest paths, and a lower one may exist. Moves between sites and conformers are taken to be faster than the step. One calculator jumped between all these structures, which is the likely cause of any warning on its trajectory's energy.", "known_errors": ["Against 15 barriers of small molecules on Ru, Rh, Ir and NiAl, derived from measurements (three are those of functionals that match molecular beams, one of them RPBE), the mean absolute error was 0.41 eV (46% of the mean size) in rev-vdW-DF2, 0.50 (55%) in r²SCAN+rVV10, 0.35 (39%) in optB88-vdW and 0.16 (18%) in RPBE. On average rev-vdW-DF2 put the 7 from the gas 0.56 eV (77%) too low, the 5 splittings on the surface 0.29 eV (31%) too low and the 3 recombinations 0.28 eV (22%) too high. In rev-vdW-DF2, 29 differences between them of over 0.2 eV (0.87 on average) were 58% off, and 86% had the right sign. So rev-vdW-DF2 missed our pass mark (0.2 eV and 25%, with differences under 50% off and 85% right in sign). RPBE met it. Trends between faces are barely tested. No measured case had a halogen, a precursor or a large ligand, or was on Mo or a silicide.", "A random 162 steps were searched again on PET-MAD alone, about three times as hard and from another seed. In rev-vdW-DF2 its top was over 0.1 eV lower (about 14% of a typical barrier) in 24, and that much higher in 11. Only 10 of the lower ones were converged saddles that lead to the products, and those were at most 0.5 eV lower.", "As a test of the program alone, VASP made r²SCAN+rVV10 single points on the same structures for 1099 steps of smaller fragments without spin. Its barriers differed from our DFT code's by a mean 0.004 eV (0.6% of their mean size), and by at most 0.03."], "outcome": "In DFT a rough band between a minimum of the reactants and one of the products showed no saddle above both, so the top is the highest minimum on it.", "top_above_the_reactants_eV": {"rev-vdW-DF2": 0.0, "r²SCAN+rVV10": 0.0, "optB88-vdW": 0.0, "RPBE": 0.0, "range": "0.00 eV, of values near zero (0.00 eV without RPBE)"}, "top_above_the_free_molecule_eV": {"rev-vdW-DF2": -1.96, "r²SCAN+rVV10": -2.05, "optB88-vdW": -1.87, "RPBE": -0.97, "range": "1.08 eV, 63% of their mean size (0.18 eV without RPBE)", "signs": "agree"}, "reaction_energy_eV": {"rev-vdW-DF2": -0.2, "r²SCAN+rVV10": -0.23, "optB88-vdW": -0.26, "RPBE": -0.3, "range": "0.10 eV, 40% of their mean size (0.06 eV without RPBE)", "signs": "agree"}, "rates": {"about": "By transition-state theory, at kT/h over the highest in free energy of the top and the two sides, with no tunnelling, diffusion or count of equivalent paths. Where two fragments meet, a constant is per site, and is to be multiplied by both coverages. The adsorbate's atoms vibrate harmonically on a rigid slab, with imaginary modes and those under 50 cm⁻¹ raised to that, which understates the entropy of what is loosely bound.", "°C": [200, 300, 400], "forward": "In every method its free energy only falls, so it's at the theory's ceiling of kT/h, about 1e13 per s.", "backward": {"rev-vdW-DF2_zero_point_change_to_the_top_eV": 0.0, "rev-vdW-DF2_prefactor_over_the_top_at_300_°C_per_s": "1.7e+13", "log10_rate_constant_per_s": {"rev-vdW-DF2": [11.0, 11.4, 11.8], "r²SCAN+rVV10": [10.7, 11.2, 11.6], "optB88-vdW": [10.4, 11.0, 11.4], "RPBE": [10.0, 10.6, 11.1], "range": [1.0, 0.8, 0.7], "range_without_RPBE": [0.6, 0.4, 0.4]}}, "from_the_gas": {"about": "Of an ideal gas that is trapped at every collision, and then either leaves or takes this step, on 15 sites a nm².", "collisions_per_site_and_s_at_10_Pa": [6400.0, 5800.0, 5400.0], "log10_chance_per_collision": {"rev-vdW-DF2": [0.0, 0.0, 0.0], "r²SCAN+rVV10": [0.0, 0.0, 0.0], "optB88-vdW": [0.0, 0.0, 0.0], "RPBE": [0.0, 0.0, 0.0], "range": [0.0, 0.0, 0.0], "range_without_RPBE": [0.0, 0.0, 0.0]}}}, "in_rev-vdW-DF2": {"apart": {"SiH3I*": "Si to 2 Hf and 1 Si; H to 1 Hf (×2); I to 1 Hf", "I*": "I to 1 Hf", "SiH3*": "Si to 2 Hf and 1 Si; H to 1 Hf (×2)"}, "along_the_path": {"before": {"eV_against_the_top_on_the_structures_mesh": 0.0, "parting_Si1–I5_Å": 2.83, "bonded": "Si to 2 Hf and 1 Si; H to 1 Hf (×2); I to 1 Hf"}, "top": {"eV_against_the_top_on_the_structures_mesh": 0.0, "parting_Si1–I5_Å": 2.83, "bonded": "Si to 2 Hf and 1 Si; H to 1 Hf (×2); I to 1 Hf"}, "after": {"eV_against_the_top_on_the_structures_mesh": -0.18, "parting_Si1–I5_Å": 4.24, "bonded": "Si to 2 Hf and 1 Si; H to 1 Hf (×2); I to 1 Hf"}}, "at_the_top": {"bonds_to_the_slab_Å": {"Si1–Hf(s)": [2.67, 2.79], "Si1–Si(s)": [2.68], "H2–Hf(s)": [1.97], "H3–Hf(s)": [2.05], "I5–Hf(s)": [3.01]}, "own_bonds_Å": {"Si1–H2": 1.64, "Si1–H3": 1.64, "Si1–H4": 1.49, "Si1–I5": 2.83}, "bader_charge_e": -0.79, "bader_charges_e": {"Si1": 1.55, "H2": -0.6, "H3": -0.62, "H4": -0.62, "I5": -0.49}, "work_function_eV": {"clean": 4.4, "with_it": 4.62}, "d_band_centre_of_the_bonded_atoms_when_clean_eV": 1.4, "largest_move_of_a_slab_atom_Å": 0.17, "wavenumbers_cm-1": "43 53 84 125 209 281 467 532 597 717 1208 1327 1368 1412 2159", "structure_Å": "Si1 0.00 0.00 1.52; H2 0.40 1.54 1.11; H3 -0.74 -1.46 1.56; H4 0.70 -0.05 2.84; I5 -2.31 1.34 2.45; Hf(s) 0.33 1.21 -0.83; Hf(s) -0.31 -2.03 -0.36; Si(s) 2.05 -0.81 0.00; Hf(s) -2.70 2.56 -0.27"}}, "notes": ["Another path has a saddle in rev-vdW-DF2, at +0.43 eV from this top."], "doubts": ["Some of these results are doubtful; see the notes after them."], "notes_on_the_results": {"doubts": ["On PET-MAD the molecule broke as it landed in 30 of 40 tries, so it probably also has a faster way to split than this one."]}, "run_times": ["a search for a fragment's poses with the learned potential PET-MAD (53 atoms): 237 s on 16 vCPUs (AMD EPYC).", "a search for a step's saddles with the learned potential PET-MAD, 2 runs (53 atoms): 370 to 425 s each on 16 vCPUs (Intel Xeon).", "rev-vdW-DF2 search for a saddle and its ends in our DFT code, with the learned potential PET-MAD choosing the steps, 5 runs (53 atoms): 198 to 542 s each on 16 vCPUs (AMD EPYC, Intel Xeon).", "rev-vdW-DF2 relaxation of a slab in our DFT code (48 atoms): 69 s on 16 vCPUs (Intel Xeon).", "rev-vdW-DF2 single point on a slab in our DFT code, with a search for lower electronic states, 3 runs (48 to 53 atoms): 25 to 248 s each on 16 vCPUs (AMD EPYC, Intel Xeon).", "r²SCAN+rVV10 single point on a slab in our DFT code, with a search for lower electronic states, 2 runs (48 to 53 atoms): 90 to 345 s each on 16 vCPUs (AMD EPYC, Intel Xeon).", "optB88-vdW single point on a slab in our DFT code, with a search for lower electronic states, 2 runs (48 to 53 atoms): 38 to 50 s each on 16 vCPUs (AMD EPYC).", "RPBE single point on a slab in our DFT code, with a search for lower electronic states, 2 runs (48 to 53 atoms): 24 to 42 s each on 16 vCPUs (AMD EPYC, Intel Xeon).", "searches for saddles and their ends with a learned potential, and not DFT (53 atoms): 17 s on one shared H100.", "rev-vdW-DF2 force constants of an adsorbate by finite differences in our DFT code (53 atoms): 468 s on 16 vCPUs (AMD EPYC)."]}